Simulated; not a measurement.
{"formula": "MnAl2Te4", "space_group": "Fd-3m", "property": "refractive index and optical absorption", "method": {"name": "r²SCAN+rVV10 by independent particles, moved to HSE06's gap, without excitons, local fields, phonons or spin–orbit coupling", "program": "dft", "known_error": "We have no test on magnets, and in our tests on 54 other crystals with direct gaps over 1.2 eV, it missed the refractive index measured below the gap by 3% on average."}, "notes": ["In a magnet one shift for all transitions is crude, and those within an ion's own shell, which colour many such crystals, are missing. Its magnetic order, with its orbitals, has less symmetry than the given structure, and so adds to any difference between polarisations. Domains, or warmth, would average that part out. If p, d or f levels of Te form a band edge, spin–orbit coupling mixes them, which can brighten a weak or forbidden transition, though not one that parity forbids, and can shrink the spread between polarisations.", "Spin–orbit coupling, which is left out, narrows the band gap by an estimated 0.05 eV, and may move the onsets by as much.", "HSE06 can hold up moments and open a false gap in a compound that is really a metal, as many with one d electron or a mixed valence are.", "The onsets share the error of HSE06's gap. In our tests on eight chalcogenides of divalent manganese, HSE06 missed the measured gap by 0.3 eV on average, and was about 1 eV too narrow in the one oxide.", "The remaining notes are on the crystal's structure and ground state.", "Without a U, the gap in r²SCAN+rVV10 of a compound with moments on an open d shell can be several times too narrow.", "r²SCAN+rVV10 can choose the wrong magnetic order, or give one to a crystal that really has none."], "caution": "Some of these results are doubtful; see the notes after them.", "structure": {"origin_choice": 2, "cell": {"a": 11.609}, "sites": [["Mn", "8a", 0.125, 0.125, 0.125], ["Al", "16d", 0.5, 0.5, 0.5], ["Te", "32e", 0.2593, 0.2593, 0.2593]], "relaxed_in": "r²SCAN+rVV10", "starting_structure": "a guess, made by putting other elements into another crystal's structure, and relaxing or resizing it with learned potentials"}, "values": {"refractive_index_at_long_wavelengths": 3.03, "electronic_permittivity": 9.16, "refractive_index_at_589_nm": 3.48, "abbe_number": null, "onset_of_direct_absorption_at_1_per_μm_eV": 1.74, "onset_above_band_gap_eV": 0.86, "onset_of_direct_absorption_at_10_per_μm_eV": 2.62, "direct_absorption_at_589_nm_per_μm": 4.1, "efficiency_of_an_ideal_solar_cell_0.5_μm_thick_by_direct_absorption_percent": 12.0}, "ground_state": {"method": "r²SCAN+rVV10", "program": "dft", "energy_above_hull_meV_per_atom": 61, "magnetic_order": "antiferromagnetic"}, "notes_on_the_results": {"notes": ["Every transition is moved up by 0.43 eV, which makes the least direct gap 1.21 eV, as in HSE06. The band gap in HSE06 is 0.88 eV, and without phonons nothing is absorbed between the two.", "The transition across r²SCAN+rVV10's least direct gap is forbidden or nearly so: its Kane energy 2|p|²/m is under 0.01 eV. The first transition at that point whose mean Kane energy is 1 eV or more lies 1.27 eV higher.", "Direct absorption that is under 1 per μm, but can still matter in a thick piece, begins at the least direct gap of 1.21 eV.", "Some polarisation reaches 1 per μm at 1.70 eV, and at 1.78 eV all of them do, a spread of 0.08 eV.", "Up to 8 eV, the mean ε₂, smoothed by 0.1 eV, has peaks of 14 at 3.9 eV and 16 at 5.4 eV.", "Light of 589 nm lies above the direct gap, so the index there is the real part of a complex one, which we haven't tested and which can change fast with the wavelength. The mean index rises by 0.2744 from 656 to 486 nm, for an Abbe number of 9.0, which doesn't count, since the crystal absorbs at or near those wavelengths.", "Sunlight (AM1.5G) offers 52.1 mA/cm² above the band gap of 0.88 eV, of which a film 500 nm thick on a mirror, with no reflection at its front, absorbs 22.8 by direct transitions. With only the radiative loss of a perfect absorber with that gap, a film's efficiency would be 12.0%. With so indirect a gap a real film also absorbs with a phonon's help, as silicon does, and could be far more efficient.", "The order of its spins splits polarisations that the given structure makes alike, so the spread of the onsets is unsure, and the birefringence may owe something to that order.", "The remaining notes are on the crystal's structure and ground state.", "The crystal lies 61 meV per atom above another structure of this formula, one built by analogy with a form of MnIn₂Te₄, in space group I-4.", "Another structure of this formula, one from the Materials Project in space group I-42m, lies 51 meV per atom below the crystal."]}, "run_times": {"this_property": ["HSE06 single point with band energies (28 atoms, 8 k-points, bands at 4 k-points, spin-polarised): 75 s on 32 vCPUs (Intel Xeon).", "PBEsol+U single point (28 atoms, 4 k-points, spin-polarised): 17 s on 4 vCPUs (Intel Xeon).", "HSE06 single point (28 atoms, 8 k-points, spin-polarised): 36 s on 32 vCPUs (Intel Xeon).", "r²SCAN+rVV10 single point with independent-particle optics (28 atoms, 64 k-points, 329 bands, k·p interpolation between the k-points, spin-polarised): 4.1 min on 16 vCPUs (Intel Xeon).", "r²SCAN+rVV10 single point with independent-particle optics (28 atoms, 64 k-points, 1 k-point for the optics, 63 empty bands, spin-polarised): 85 s on 16 vCPUs (Intel Xeon).", "Together these used 2.5 vCPU-hours."]}}